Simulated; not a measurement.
{"material": "amorphous SiO₂/largely crystalline HfO₂ with an oxide layer of Ra, at 3.6×10¹⁴ cations/cm²", "family": "thinner and thicker dipole layers between amorphous silica and largely crystalline hafnia", "design": {"dopant": "Ra", "codopant": null, "share": 50, "cations": 4}, "added_cations_1e14_per_cm2": {"Ra": 3.63}, "method": "Learned potentials made this structure. NEP89 quenched the two films, and PET-MAD relaxed them, and then, with every mass set to 25 u, melted the middle of the stack at 5000 K, held it at 3200 K for 4.5 ps, cooled it to 1400 K in 9 ps and then to 100 K, and relaxed it. r²SCAN at 500 eV (PAW, Γ point, dipole correction) then relaxed it for up to 12 steps, towards 0.12 eV/Å. Atoms tagged 0 stayed where the potentials put them, and those tagged 2 moved as one body. The undoped stacks' and crystalline oxides' values were calculated beforehand in the DFT code, with the same PAW files. A threshold shift is the vacuum step of a blank, which is the same stack with a layer of HfO₂, less this stack's. The blank's layer has as many cations as this one. What HSE06 adds to the blank is taken from a blank with eight. No cell was tested for whether bonds still join the silica to the hafnia.", "check_against_measurements": "At this dose the method failed its check. With La, Al and Y, mean shifts from the blank were 0.165 V off, where predicting no shift gives 0.166, though the three came out in the measured order. From the stack with no layer, which wasn't the check's zero, they were 0.05 V off. The measured values were interpolated or scaled from other doses, and the other elements and quantities are unchecked at this one. No measured shift was compared for Ra.", "limits": "There is no silicon channel, gate metal or fixed charge, and the layer was put at the interface by hand. The potentials have no explicit long-range electrostatics. PET-MAD's energies favour large dipoles more than r²SCAN's do, so it probably exaggerates differences between layers. The slab's free faces can set its gap. The melt's height is fixed by an assumed volume for each oxide, which the added thickness mostly repeats.", "note": "This is one small glass. Its step scatters from glass to glass by 0.6 to 1.2 V, depending on the layer, so only the mean of many is a prediction. A state's shares are as the DFT code divides it among the atoms, and another division would give other shares.", "zero_of_the_shifts": "The blank only adds HfO₂ to HfO₂, which should shift nothing, yet its vacuum step lies 0.21 ± 0.05 V from that of the stack with no layer, for an unknown cause. So the zero of these shifts is unsure by about that much, and those from the blank were mostly more negative than the measured ones.", "threshold_shift_of_all_cells_V": {"mean": -0.875, "standard_error": 0.082, "cells": 128, "mean_from_the_stack_with_no_layer": -0.662}, "r2SCAN": {"vacuum_step_hafnia_less_silica_eV": -0.266, "slab_gap_eV": 4.004, "highest_filled_state_shares": {"O": 0.94, "Si": 0.0, "Hf": 0.05, "Ra": 0.01}, "lowest_empty_state_shares": {"O": 0.64, "Si": 0.18, "Hf": 0.03, "Ra": 0.15}, "threshold_shift_V": -0.957, "largest_force_left_eV_per_angstrom": 0.081, "dopants": {"Ra": {"effective_coordination_number": 6.43, "oxygen_bond_angstrom": 2.82, "share_of_its_oxygens_on_Si": 0.5, "share_of_its_oxygens_on_Hf": 0.71}}, "Si_O_Si_bridges": 45, "oxygens_on_one_Si": 6, "O_O_bonds": 0}, "structure_from_the_learned_potentials": {"cell_angstrom": [10.5, 10.5, 28.0], "elements": "O O Si O Si O Si O O O O Si O Si O O Si O O O O O O Si O O O O Si O O O Si Si Si O O Si O O Si O Si O O Si Si O O Si O Si Si O Si Si O O O O O O O O O O O Si O O Si Si Hf O O Hf O Hf Hf O O O O O O Hf O Hf O O O O O Hf Hf O Hf Hf O O Hf Hf O O Hf Hf Hf O O Hf O Hf O O O O O O Hf Hf O O O Hf O Hf O O O O O O O O O O O O Hf O O O Hf Hf Ra Ra O O Ra O O Ra", "tags": "11100011000100101010111111001111011110100100110001010000101110011011010122222211221222221121222212211121121121211122221212121121112111112112112111111111", "positions_angstrom": [[7.972, 3.089, 10.635], [3.675, 5.868, 9.981], [1.11, 7.374, 11.444], [10.055, 2.446, 9.146], [4.059, 4.326, 6.196], [10.076, 6.903, 7.988], [5.205, 4.767, 12.04], [0.002, 3.427, 11.471], [9.13, 8.247, 6.109], [6.52, 6.773, 7.951], [8.006, 0.011, 6.041], [4.395, 7.111, 10.783], [5.602, 4.932, 6.13], [1.937, 6.441, 5.888], [1.444, 7.286, 9.88], [5.473, 0.71, 6.778], [7.67, 5.343, 13.514], [7.048, 4.171, 8.183], [7.686, 6.635, 12.478], [9.766, 10.467, 7.894], [9.169, 0.433, 10.464], [5.43, 7.901, 9.872], [1.366, 8.987, 11.727], [3.148, 1.56, 9.646], [5.915, 4.556, 10.591], [10.015, 7.103, 11.583], [3.003, 5.303, 5.35], [2.064, 6.485, 7.513], [9.395, 0.382, 12.125], [8.823, 4.355, 12.99], [3.869, 3.03, 9.788], [3.856, 4.012, 12.386], [3.913, 1.186, 6.622], [8.51, 6.828, 11.077], [7.308, 4.306, 9.804], [3.704, 8.369, 11.585], [1.824, 6.385, 12.516], [9.46, 9.825, 6.404], [8.348, 5.518, 10.136], [7.665, 1.368, 8.236], [1.809, 9.397, 6.145], [7.993, 7.998, 10.089], [6.841, 5.403, 7.127], [6.835, 9.361, 8.154], [8.948, 9.643, 13.002], [0.712, 3.026, 10.077], [6.793, 7.977, 9.01], [0.389, 10.054, 5.62], [3.007, 0.001, 5.913], [2.835, 9.754, 11.608], [3.948, 2.685, 5.904], [3.206, 4.46, 9.248], [1.074, 7.456, 8.348], [0.328, 6.162, 5.583], [9.141, 1.09, 8.91], [9.542, 6.713, 6.461], [2.915, 0.166, 12.968], [3.537, 4.511, 7.677], [3.523, 0.164, 10.43], [8.608, 1.757, 12.688], [1.59, 4.274, 9.512], [3.166, 1.264, 8.068], [1.465, 8.93, 7.708], [2.039, 2.571, 13.889], [4.999, 6.391, 12.111], [2.218, 7.992, 5.383], [0.438, 0.841, 12.508], [8.962, 3.146, 11.94], [8.254, 5.712, 6.348], [1.689, 1.772, 10.283], [6.946, 0.243, 7.284], [1.585, 1.015, 13.625], [9.762, 8.955, 22.213], [2.758, 2.458, 20.644], [8.007, 4.862, 22.639], [8.011, 1.048, 21.124], [9.756, 2.46, 20.641], [4.509, 1.048, 21.127], [4.45, 5.234, 17.174], [2.532, 9.516, 17.453], [2.759, 7.705, 20.628], [1.01, 10.1, 22.645], [5.074, 9.974, 15.627], [8.013, 10.104, 22.645], [9.76, 5.178, 20.825], [6.261, 8.956, 22.217], [6.259, 10.432, 20.835], [1.012, 6.293, 21.107], [7.895, 5.818, 14.993], [7.993, 1.409, 18.999], [4.507, 10.103, 22.65], [7.979, 6.504, 18.916], [9.765, 7.706, 20.625], [2.761, 3.711, 22.226], [6.26, 3.714, 22.221], [8.008, 2.418, 22.596], [2.701, 2.799, 18.567], [9.758, 3.712, 22.223], [9.762, 10.432, 20.829], [9.652, 4.202, 16.912], [6.292, 7.795, 18.545], [2.308, 4.65, 13.782], [4.512, 2.416, 22.601], [3.029, 6.818, 16.818], [7.912, 5.302, 17.065], [1.01, 1.047, 21.123], [9.616, 2.724, 18.49], [9.625, 6.707, 16.915], [1.01, 7.657, 22.583], [9.583, 7.944, 18.462], [1.01, 4.856, 22.641], [0.854, 5.273, 17.172], [2.883, 1.55, 16.907], [7.894, 3.904, 18.609], [6.26, 5.179, 20.819], [8.013, 7.663, 22.578], [6.255, 2.458, 20.64], [2.762, 5.176, 20.827], [2.908, 7.847, 18.486], [8.011, 6.296, 21.105], [3.879, 4.981, 14.917], [4.512, 4.86, 22.641], [6.173, 4.117, 16.716], [2.76, 8.954, 22.215], [4.459, 1.324, 19.053], [1.042, 0.412, 17.022], [1.006, 2.413, 22.598], [4.727, 9.033, 18.54], [7.832, 8.973, 18.134], [4.521, 3.834, 18.683], [6.262, 7.709, 20.626], [10.375, 9.284, 17.236], [0.882, 3.868, 18.75], [2.644, 4.244, 17.091], [1.034, 6.813, 18.789], [9.896, 1.556, 16.873], [4.514, 7.662, 22.578], [1.057, 5.42, 15.106], [6.265, 2.678, 18.526], [2.76, 10.43, 20.832], [5.98, 1.45, 16.966], [4.485, 6.487, 18.962], [4.511, 6.295, 21.106], [4.352, 0.139, 17.356], [4.861, 2.422, 14.664], [4.368, 7.817, 14.611], [6.092, 6.714, 16.879], [6.292, 4.479, 13.239], [7.954, 0.065, 16.051], [1.08, 1.278, 18.933], [1.203, 0.196, 14.965], [10.315, 7.844, 14.499]]}, "structure_after_r2SCAN": {"cell_angstrom": [10.5, 10.5, 28.0], "elements": "O O Si O Si O Si O O O O Si O Si O O Si O O O O O O Si O O O O Si O O O Si Si Si O O Si O O Si O Si O O Si Si O O Si O Si Si O Si Si O O O O O O O O O O O Si O O Si Si Hf O O Hf O Hf Hf O O O O O O Hf O Hf O O O O O Hf Hf O Hf Hf O O Hf Hf O O Hf Hf Hf O O Hf O Hf O O O O O O Hf Hf O O O Hf O Hf O O O O O O O O O O O O Hf O O O Hf Hf Ra Ra O O Ra O O Ra", "tags": "11100011000100101010111111001111011110100100110001010000101110011011010122222211221222221121222212211121121121211122221212121121112111112112112111111111", "positions_angstrom": [[7.925, 3.1, 10.626], [3.657, 5.916, 9.919], [1.074, 7.413, 11.432], [10.055, 2.446, 9.146], [4.059, 4.326, 6.196], [10.076, 6.903, 7.988], [5.106, 4.797, 11.98], [-0.046, 3.478, 11.45], [9.13, 8.247, 6.109], [6.52, 6.773, 7.951], [8.006, 0.011, 6.041], [4.356, 7.156, 10.755], [5.602, 4.932, 6.13], [1.937, 6.441, 5.888], [1.428, 7.283, 9.872], [5.473, 0.71, 6.778], [7.552, 5.357, 13.427], [7.048, 4.171, 8.183], [7.614, 6.618, 12.366], [9.766, 10.467, 7.894], [9.079, 0.423, 10.418], [5.434, 7.924, 9.872], [1.311, 9.031, 11.653], [3.143, 1.588, 9.64], [5.878, 4.614, 10.542], [9.989, 7.112, 11.57], [3.003, 5.303, 5.35], [2.064, 6.485, 7.513], [9.289, 0.394, 12.072], [8.742, 4.365, 12.986], [3.881, 3.046, 9.759], [3.734, 4.061, 12.261], [3.913, 1.186, 6.622], [8.507, 6.822, 11.03], [7.284, 4.326, 9.801], [3.658, 8.419, 11.531], [1.812, 6.457, 12.493], [9.46, 9.825, 6.404], [8.367, 5.513, 10.079], [7.665, 1.368, 8.236], [1.809, 9.397, 6.145], [8.022, 8.001, 10.04], [6.841, 5.403, 7.127], [6.835, 9.361, 8.154], [8.785, 9.664, 12.915], [0.697, 3.051, 10.082], [6.793, 7.977, 9.01], [0.389, 10.054, 5.62], [3.007, 0.001, 5.913], [2.778, 9.797, 11.57], [3.948, 2.685, 5.904], [3.201, 4.48, 9.251], [1.074, 7.456, 8.348], [0.328, 6.162, 5.583], [9.141, 1.09, 8.91], [9.542, 6.713, 6.461], [2.807, 0.231, 12.904], [3.537, 4.511, 7.677], [3.526, 0.199, 10.414], [8.552, 1.777, 12.657], [1.585, 4.287, 9.503], [3.166, 1.264, 8.068], [1.465, 8.93, 7.708], [1.874, 2.595, 13.775], [4.933, 6.421, 12.075], [2.218, 7.992, 5.383], [0.341, 0.852, 12.354], [8.916, 3.169, 11.932], [8.254, 5.712, 6.348], [1.69, 1.809, 10.276], [6.946, 0.243, 7.284], [1.44, 1.044, 13.519], [9.431, 9.052, 22.014], [2.427, 2.554, 20.446], [7.676, 4.958, 22.441], [7.68, 1.144, 20.926], [9.426, 2.556, 20.443], [4.178, 1.144, 20.929], [4.151, 5.292, 16.97], [2.188, 9.634, 17.387], [2.428, 7.802, 20.429], [0.679, 10.196, 22.446], [4.684, 10.13, 15.381], [7.682, 10.2, 22.447], [9.43, 5.275, 20.627], [5.93, 9.053, 22.018], [5.928, 10.529, 20.637], [0.681, 6.39, 20.909], [7.678, 5.912, 14.881], [7.68, 1.477, 18.799], [4.176, 10.2, 22.452], [7.664, 6.584, 18.738], [9.434, 7.802, 20.427], [2.43, 3.808, 22.027], [5.929, 3.811, 22.022], [7.677, 2.514, 22.398], [2.391, 2.884, 18.373], [9.428, 3.808, 22.025], [9.431, 10.529, 20.631], [9.326, 4.249, 16.72], [5.979, 7.864, 18.35], [2.124, 4.681, 13.711], [4.18, 2.512, 22.403], [2.775, 6.943, 16.593], [7.611, 5.363, 16.933], [0.679, 1.143, 20.925], [9.304, 2.772, 18.294], [9.344, 6.759, 16.765], [0.679, 7.754, 22.385], [9.264, 8.034, 18.259], [0.68, 4.952, 22.443], [0.515, 5.323, 17.012], [2.548, 1.65, 16.713], [7.601, 3.976, 18.462], [5.929, 5.276, 20.621], [7.682, 7.76, 22.38], [5.924, 2.555, 20.442], [2.431, 5.272, 20.629], [2.608, 7.918, 18.278], [7.68, 6.393, 20.907], [3.675, 5.015, 14.818], [4.181, 4.957, 22.443], [5.902, 4.18, 16.574], [2.429, 9.051, 22.017], [4.122, 1.408, 18.859], [0.731, 0.492, 16.846], [0.675, 2.509, 22.4], [4.439, 9.105, 18.276], [7.516, 9.014, 17.887], [4.21, 3.909, 18.491], [5.931, 7.805, 20.428], [10.047, 9.356, 17.003], [0.549, 3.945, 18.573], [2.325, 4.36, 16.951], [0.735, 6.892, 18.595], [9.604, 1.637, 16.657], [4.183, 7.759, 22.38], [0.8, 5.423, 14.95], [5.957, 2.751, 18.322], [2.429, 10.527, 20.633], [5.675, 1.51, 16.798], [4.176, 6.564, 18.772], [4.18, 6.391, 20.908], [4.024, 0.23, 17.145], [4.7, 2.35, 14.446], [4.336, 7.804, 14.467], [5.792, 6.774, 16.687], [6.197, 4.46, 13.152], [7.679, 0.139, 15.833], [0.731, 1.366, 18.748], [0.966, 0.206, 14.807], [10.153, 7.929, 14.472]]}, "run_times": ["melt and quench of 2 cells with the learned potential PET-MAD, 64 runs (152 atoms): 1,861 to 4,522 s each on 4 vCPUs (AMD EPYC, Intel Xeon).", "r²SCAN relaxation, 128 runs (152 atoms): 225 to 1,373 s each on 16 vCPUs (AMD EPYC, Intel Xeon).", "HSE06 single point, 4 runs (152 atoms): 377 to 443 s each on 16 vCPUs (AMD EPYC)."]}